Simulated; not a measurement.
{"formula": "C7H10I2N2OSe", "space_group": "P-1", "property": "relaxed structure and formation energy", "method": {"name": "r²SCAN+rVV10", "program": "dft", "known_error": "On molecular and organic crystals with hydrogen in our tests, none with a Hubbard U, it put 14 formation energies 0.1 eV per atom below their measured enthalpies, and made volumes 5% too small, on average. Its competing phases and elements may have used any of our builds. Put on one zero, their energies agreed within 0.13 meV per atom in nine of ten, but about one magnetic run in fifty ended in another state."}, "notes": ["The values with spin–orbit coupling rest on a further run, with no atom moved. All the others leave it out.", "The hull is built from a list of measured and predicted phases of these elements, in the same method. Most of those were relaxed by a learned potential and then loosely by DFT, which in a few left the potential's cell as it was.", "The formation energy leaves out zero-point energy, which matters with so much hydrogen, and in our tests those of compounds rich in N–H bonds lay 0.06 to 0.19 eV per atom below their measured enthalpies.", "The cohesive energy is relative to free atoms, and not to free molecules.", "An organic compound can lie far above the hull and still keep, since its bonds change only over high barriers.", "The groups are judged by their atoms' distances, and leave out bonds to metals.", "A label such as C1 counts that element's sites, in the structure's order.", "Our list of phases has no other structure of this formula, so none was compared.", "In a crystal of molecules, the gap in r²SCAN+rVV10 was typically 35 to 45% narrower than by G₀W₀ in our tests.", "With spin–orbit coupling a gap in r²SCAN+rVV10 is usually too narrow, so it needn't be nearer the real one than the gap without."], "values": {"formation_energy_eV_per_atom": -0.198, "energy_above_hull_meV_per_atom": 202, "cohesive_energy_eV_per_atom": 4.34, "band_gap_eV": 2.29, "gap_is_direct": false, "least_direct_gap_eV": 2.32, "density_g_per_cm3": 2.59, "volume_Å3_per_atom": 13.12, "magnetic_order": "none", "formation_energy_with_spin_orbit_eV_per_atom": -0.197, "band_gap_with_spin_orbit_eV": 2.15, "least_direct_gap_with_spin_orbit_eV": 2.15, "covalent_groups_of_non_metals_per_formula_unit": {"C7H10I2N2OSe": 1}, "dimensions_of_bonding": 0, "is_polar": false, "nearest_neighbours_Å": {"H–N": 1.02, "C–H": 1.08, "C–O": 1.23, "C–N": 1.34, "C–C": 1.36, "C–Se": 1.87, "H–I": 2.55, "I–I": 2.94}, "neighbours": {"C1": "2 C at 1.36 and 1.49 Å and 1 N at 1.38 Å", "C2 and C4": "2 H at 1.09 to 1.10 Å (105 to 106° apart) and 2 C at 1.49 to 1.52 Å (C–C–C 111 to 115°)", "C3": "2 N at 1.34 Å (117° apart) and 1 Se at 1.87 Å", "C5": "3 H at 1.09 Å and 1 C at 1.52 Å", "C6": "1 H at 1.08 Å and 2 C at 1.36 and 1.42 Å (C–C–C 120°)", "C7": "1 O at 1.23 Å, 1 N at 1.40 Å and 1 C at 1.42 Å", "H1, H2, H3, H5, H6, H7, H8 and H9": "1 C at 1.08 to 1.10 Å", "H4": "1 N at 1.02 Å, facing 1 I at 2.55 Å (N–H···I 135°)", "H10": "1 N at 1.03 Å, facing 1 O at 1.67 Å (N–H···O 161°)", "O": "1 C at 1.23 Å", "N1 and N2": "1 H at 1.02 to 1.03 Å and 2 C at 1.34 to 1.40 Å (C–N–C 124 to 125°)", "Se": "1 C at 1.87 Å and 1 I at 2.78 Å (C–Se–I 97°)", "I1": "1 H at 2.55 Å (bonded to another atom), 1 Se at 2.78 Å and 1 I at 2.94 Å (Se–I–I 176°)", "I2": "1 I at 2.94 Å"}, "lowest_mixture_of_other_formulas": [{"formula": "NH4I", "space_group": "P4/nmm", "share_of_atoms": 0.522, "formation_energy_eV_per_atom": -0.499, "structure_is_from": "the Materials Project"}, {"formula": "C", "share_of_atoms": 0.304}, {"formula": "H2O", "space_group": "R-3", "share_of_atoms": 0.13, "formation_energy_eV_per_atom": -1.067, "structure_is_from": "the Materials Project"}, {"formula": "Se", "share_of_atoms": 0.043}], "energy_above_that_mixture_meV_per_atom": 202}, "measured": ["Measured at 150 K: a = 6.603 Å, b = 7.700 Å, c = 13.037 Å, α = 75.97°, β = 86.81° and γ = 73.11° (Acta Crystallographica B, 2006; COD 2100557). The relaxed volume is 1.9% smaller. In the measured cell, the relaxed fractional coordinates put every atom but H within 0.16 Å of its measured place, and every H within 0.26 Å. A measured place of H is often rough, above all where it was found with X-rays, which hardly see H and put it too near the atom that it is bonded to.", "Measured: volume 13.38 Å³/atom (150 K, diffraction)."], "structure": {"cell": {"a": 6.562, "b": 7.585, "c": 12.918, "alpha": 76.83, "beta": 88.07, "gamma": 74.73}, "sites": [["C", "2i", 0.0105, 0.4768, 0.2506], ["C", "2i", 0.0032, 0.6907, 0.067], ["C", "2i", 0.045, 0.3082, 0.4324], ["C", "2i", 0.1334, 0.5466, 0.1586], ["C", "2i", 0.1462, 0.7638, 0.9822], ["C", "2i", 0.2017, 0.5021, 0.7499], ["C", "2i", 0.3013, 0.5742, 0.6561], ["H", "2i", 0.0976, 0.1927, 0.9032], ["H", "2i", 0.1035, 0.3709, 0.9678], ["H", "2i", 0.0539, 0.8627, 0.9146], ["H", "2i", 0.2307, 0.7263, 0.5012], ["H", "2i", 0.2262, 0.423, 0.1313], ["H", "2i", 0.2503, 0.6044, 0.1884], ["H", "2i", 0.2515, 0.6495, 0.9523], ["H", "2i", 0.2453, 0.8353, 0.0143], ["H", "2i", 0.3001, 0.4249, 0.8193], ["H", "2i", 0.2857, 0.3802, 0.3437], ["O", "2i", 0.4913, 0.558, 0.644], ["N", "2i", 0.1278, 0.3832, 0.3425], ["N", "2i", 0.1635, 0.6715, 0.5692], ["Se", "2i", 0.2206, 0.1835, 0.5526], ["I", "2i", 0.0932, 0.9153, 0.3154], ["I", "2i", 0.4468, 0.0107, 0.1898]], "relaxed_in": "r²SCAN+rVV10", "before_relaxation": {"source": "a measured one from the Crystallography Open Database", "space_group": "P-1", "cell": {"a": 6.603, "b": 7.7, "c": 13.037, "alpha": 75.97, "beta": 86.81, "gamma": 73.11}, "sites": [["C", "2i", 0.0229, 0.4784, 0.2504], ["C", "2i", 0.0249, 0.6896, 0.0667], ["C", "2i", 0.0547, 0.3062, 0.4317], ["C", "2i", 0.1515, 0.5472, 0.1603], ["C", "2i", 0.1684, 0.7508, 0.9816], ["C", "2i", 0.184, 0.5024, 0.7509], ["C", "2i", 0.2879, 0.5757, 0.6586], ["H", "2i", 0.0641, 0.2005, 0.9092], ["H", "2i", 0.07, 0.3663, 0.9621], ["H", "2i", 0.0835, 0.8427, 0.9227], ["H", "2i", 0.2093, 0.7252, 0.5133], ["H", "2i", 0.24, 0.4385, 0.1349], ["H", "2i", 0.2483, 0.604, 0.1869], ["H", "2i", 0.2544, 0.6424, 0.9567], ["H", "2i", 0.2614, 0.8073, 0.0099], ["H", "2i", 0.2639, 0.4389, 0.8143], ["H", "2i", 0.2753, 0.3727, 0.3439], ["O", "2i", 0.474, 0.5679, 0.6502], ["N", "2i", 0.1391, 0.3828, 0.3435], ["N", "2i", 0.1527, 0.6734, 0.571], ["Se", "2i", 0.2257, 0.1807, 0.5525], ["I", "2i", 0.0913, 0.9149, 0.3164], ["I", "2i", 0.438, 0.0036, 0.1899]]}}, "notes_on_the_results": {"notes": ["DFT reaches this structure both by itself and after a learned potential has taken the relaxation's first steps. No distortion of lower symmetry was looked for, except any that an order of spins or orbitals brings, so the crystal may be unstable against one.", "The strongest bonds, judged by their lengths, form separate C₇H₁₀ON₂SeI₂ groups, and the shortest contact between those is H–O at 1.67 Å. Between atoms other than H it is O–N at 2.67 Å.", "The formation energy is relative to graphite, H₂ molecules, O₂ molecules, N₂ molecules, trigonal Se and solid I₂.", "No moments survive from a start with parallel spins.", "The band gap is indirect, from a point near k = (−0.28, 0.36, 0.05) to the zone-boundary point k = (0.5, 0, 0). The least direct gap lies at a point near k = (−0.43, 0.23, 0.08). Here k is in the reciprocal axes of the conventional cell."]}, "run_times": {"relaxation_and_ground_state": ["The learned potential PET-MAD, first guess at the structure, which DFT may not use (46 atoms): 26 s on 4 vCPUs (Intel Xeon).", "r²SCAN+rVV10 single point, 3 runs (46 atoms): from 9 s (12 k-points) to 16 s (18 k-points, spin-polarised) on 16 vCPUs (AMD EPYC), summing to 39 s.", "r²SCAN+rVV10 relaxation, 4 runs (46 atoms): from 10 s (18 k-points, 2 steps) to 35 s (18 k-points, 15 steps) on 16 vCPUs (AMD EPYC), summing to 93 s.", "r²SCAN+rVV10 single point with band energies, 3 runs (46 atoms, 18 k-points): from 13 s (bands at 30 k-points) to 30 s (bands at 88 k-points) on 16 vCPUs (AMD EPYC), summing to 64 s.", "r²SCAN+rVV10+SOC single point with band energies, 2 runs (46 atoms, 12 k-points): 31 s (with a search for the band edges over many further k-points) and 34 s (bands at 16 k-points) on 16 vCPUs (AMD EPYC).", "Together these used 71 vCPU-minutes."]}}